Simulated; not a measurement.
{"step": "Al(CH3)3F* → Al(CH3)3* + F*", "face": "RhAl(110)", "about": "Part of a network of reactions for the thermal atomic layer deposition of RhAl on itself. The slab was cut from the crystal at rev-vdW-DF2's lattice (a = 2.990 Å), and is 6.4 Å thick, with its lowest 50% of atoms held and Al and Rh outermost. In rev-vdW-DF2 it had the lowest surface energy of 8 endings of 5 low-index faces that aren't polar, each in its smallest cell, at chemical potentials midway between those of the film's equilibria with its two neighbouring solids. In rev-vdW-DF2's tests of this slab with Cl, CO and an adatom, a finer k-mesh than the energies' moved an energy of adsorption by up to 0.04 eV (2.3%), a wider cell (where the site was the same) by 0.009 eV (0.5%), and more held layers by 0.06 eV (3.7%), where the percentages are of those energies' mean size.", "method": "Plane-wave PAW DFT in our DFT code. rev-vdW-DF2 made the structures and vibrations, from starts that learned potentials proposed, and r²SCAN+rVV10, optB88-vdW and RPBE are single points on those structures. optB88-vdW is close kin to rev-vdW-DF2, so their agreement shows little, and RPBE has no dispersion, so it binds large fragments too weakly. A star marks what is adsorbed. Each fragment is alone in its cell on a clean face, where a film that grows is crowded and rough. Energies are electronic, with no zero-point energy unless they say so. The slab is Al32Rh32, with its lowest 32 atoms held, in a cell of 1.01 nm² by 25 Å, with a dipole correction. Its k-mesh is 2×2 shifted for structures and 3×3 for energies, which are extrapolated from a Gaussian smearing of 0.2 eV. Each energy had a search for lower electronic states. rev-vdW-DF2's also tested for a magnet, and the other methods have spin only where it found one. Wavenumbers are with the slab held still, so by the reduced mass the stretch of a bond to one of its atoms is too low, by up to about half where that atom is much the lighter. Reactants and products are each at their lowest found, and apart, from runs that aren't among those timed here. For a metal complex that any cycle doses, a whole silane, H2, O2, O3 and N2O, that is only among the forms in which it lands from the gas. Atoms count as bonded within 1.22 times the sum of their covalent radii plus 0.1 Å, and hollows of different stacking aren't told apart.", "search": "The learned potential PET-MAD began 36 scans and 80 guesses with the bonds half made, and refined the lowest, which it also tried at 24 other places. Another learned potential climbed from 32 copies of the lowest tops. DFT tried 1 of the lowest paths, and a lower one may exist. Moves between sites and conformers are taken to be faster than the step. One calculator jumped between all these structures, which is the likely cause of any warning on its trajectory's energy.", "known_errors": ["Against 15 barriers of small molecules on Ru, Rh, Ir and NiAl, derived from measurements (three are those of functionals that match molecular beams, one of them RPBE), the mean absolute error was 0.41 eV (46% of the mean size) in rev-vdW-DF2, 0.50 (55%) in r²SCAN+rVV10, 0.35 (39%) in optB88-vdW and 0.16 (18%) in RPBE. On average rev-vdW-DF2 put the 7 from the gas 0.56 eV (77%) too low, the 5 splittings on the surface 0.29 eV (31%) too low and the 3 recombinations 0.28 eV (22%) too high. In rev-vdW-DF2, 29 differences between them of over 0.2 eV (0.87 on average) were 58% off, and 86% had the right sign. So rev-vdW-DF2 missed our pass mark (0.2 eV and 25%, with differences under 50% off and 85% right in sign). RPBE met it. Trends between faces are barely tested. No measured case had a halogen, a precursor or a large ligand, or was on Mo or a silicide.", "In all 26 whole reactions that were checked against tabulated enthalpies (of metal halides, carbonyls and RuO₄), all four methods put the way from the gaseous precursor to the film too far uphill, by a mean 1.6 to 1.9 eV a molecule (47% to 57% of the mean size). Their spread doesn't show this error, and how it's shared among the steps is unknown.", "A random 162 steps were searched again on PET-MAD alone, about three times as hard and from another seed. In rev-vdW-DF2 its top was over 0.1 eV lower (about 14% of a typical barrier) in 24, and that much higher in 11. Only 10 of the lower ones were converged saddles that lead to the products, and those were at most 0.5 eV lower.", "As a test of the program alone, VASP made r²SCAN+rVV10 single points on the same structures for 1099 steps of smaller fragments without spin. Its barriers differed from our DFT code's by a mean 0.004 eV (0.6% of their mean size), and by at most 0.03."], "outcome": "On the lowest proposed path DFT couldn't converge this step's saddle, so the barrier is only an estimate, which may be too high or too low. The top is no stationary point: DFT relaxed it with its reacting coordinates held where PET-MAD's path was highest, and with springs on any other bond within the adsorbate that was about to part. ", "reaction_energy_eV": {"rev-vdW-DF2": 0.07, "r²SCAN+rVV10": 0.16, "optB88-vdW": 0.17, "RPBE": 0.08, "range": "0.10 eV, 83% of their mean size (0.10 eV without RPBE)", "signs": "agree"}, "in_rev-vdW-DF2": {"apart": {"Al(CH3)3F*": "H to 1 Rh (×2); F to 1 Al", "Al(CH3)3*": "Al to 2 Al and 2 Rh; C to 1 Rh", "F*": "F to 1 Al"}, "at_the_top": {"bonds_to_the_slab_Å": {"Al1–Rh(s)": [2.51, 2.51], "Al1–Al(s)": [2.8, 3.06], "C6–Rh(s)": [2.3], "C10–Rh(s)": [2.3], "F14–Al(s)": [1.75]}, "own_bonds_Å": {"Al1–C2": 1.98, "Al1–C6": 2.21, "Al1–H8": 2.02, "Al1–C10": 2.2}, "bader_charge_e": -0.34, "bader_charges_e": {"Al1": 2.16, "C2": -0.7, "C6": -0.43, "C10": -0.43, "F14": -0.91}, "work_function_eV": {"clean": 5.05, "with_it": 4.66}, "d_band_centre_of_the_bonded_atoms_when_clean_eV": -1.61, "largest_move_of_a_slab_atom_Å": 0.27, "wavenumbers_cm-1": "122i 17i 84 86 113 126 163 176 220 231 257 282 289 302 374 411 468 605 644 657 689 709 725 733 1191 1251 1259 1353 1358 1400 1400 1428 1439 2796 2802 2920 2959 2962 2990 3001 3040 3041", "structure_Å": "Al1 0.00 0.00 1.99; C2 -1.14 0.82 3.38; H3 -2.18 0.47 3.31; H4 -0.79 0.58 4.40; H5 -1.15 1.92 3.29; C6 1.73 1.35 2.23; H7 2.83 1.41 2.21; H8 1.62 0.59 3.04; H9 1.35 2.29 2.63; C10 -0.71 -2.07 2.24; H11 -0.45 -3.14 2.21; H12 -0.01 -1.74 3.04; H13 -1.72 -1.99 2.65; F14 2.05 -1.45 2.01; Al(s) -1.53 1.08 -0.10; Al(s) 2.06 -1.46 0.25; Rh(s) 1.12 1.10 0.03; Rh(s) -0.66 -1.42 0.03"}}, "notes": ["In rev-vdW-DF2, r²SCAN+rVV10 the top lies below the reactants or the products, so the barrier is only the rise to the higher of those."], "run_times": ["a search for a fragment's poses with the learned potential PET-MAD (78 atoms): 718 s on 16 vCPUs (Intel Xeon).", "a search for a step's saddles with the learned potential PET-MAD (78 atoms): 2,294 s on 16 vCPUs (AMD EPYC).", "rev-vdW-DF2 search for a saddle and its ends in our DFT code, with the learned potential PET-MAD choosing the steps, 2 runs (78 atoms): 217 to 1,068 s each on 16 vCPUs (AMD EPYC, Intel Xeon).", "rev-vdW-DF2 relaxation of a slab in our DFT code (64 atoms): 21 s on 16 vCPUs (AMD EPYC).", "rev-vdW-DF2 single point on a slab in our DFT code, with a search for lower electronic states, 3 runs (64 to 78 atoms): 12 to 225 s each on 16 vCPUs (AMD EPYC).", "r²SCAN+rVV10 single point on a slab in our DFT code, with a search for lower electronic states, 2 runs (64 to 78 atoms): 72 to 263 s each on 16 vCPUs (AMD EPYC, Intel Xeon).", "optB88-vdW single point on a slab in our DFT code, with a search for lower electronic states, 2 runs (64 to 78 atoms): 21 to 46 s each on 16 vCPUs (AMD EPYC).", "RPBE single point on a slab in our DFT code, with a search for lower electronic states, 2 runs (64 to 78 atoms): 18 to 33 s each on 16 vCPUs (AMD EPYC).", "searches for saddles and their ends with a learned potential, and not DFT (78 atoms): 33 s on one shared H100.", "rev-vdW-DF2 force constants of an adsorbate by finite differences in our DFT code, 3 runs (78 atoms): 290 to 343 s each on 16 vCPUs (AMD EPYC)."]}